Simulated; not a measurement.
{"series": "Wet etching by HF, with 3 further water molecules: Si–H, with SiH₃ or OSiH₃ on the centre", "what_changes": "the number of OSiH₃ groups on the centre", "about": "These values are gathered from the members' own records, and the series may have further members that aren't given here. A pair of members is compared in the methods that have both. The methods disagree on it if two put it in opposite orders, each by more than any stated margin, and it's otherwise too close to tell if one is within that margin. Signs are counted likewise. A percentage is null where the mean size is within the margin. Agreement between methods doesn't show that they're right.", "quantities": [{"quantity": "the free-energy barrier at 25 °C, in kJ/mol, as the largest rise from the separate reactants, their complex or an intermediate", "methods_and_checks": ["Each cluster is a free molecule, whose name gives the bond that breaks after a dash, or as atoms 1 and 2 of its SMILES, and one step's rate isn't a film's etch rate. The functionals' values are def2-TZVPD single points by PySCF 2.15.1, in SMD water unless another continuum is named, on B3LYP-D4's structures, which a learned potential proposed, and with B3LYP-D4's vibrations. Any CCSD(T) is Psi4 1.11's DLPNO, with MP2's correction to the basis limit and ωB97M-V's solvation. The separate reactants are the cluster alone, and the etchant with its waters, each at 1 mol/L but for water, which is pure. Every method's barrier is along the path whose top is the lowest found by ωB97M-V, though it may start from a minimum beside that path, and every method's highest free energy is on that same path, which needn't be the lowest by the other methods. These calculations missed their check against measurements. ωB97M-V's barriers are 13 kJ/mol (17%) off on average for molecules in water, and order 49 of 53 clearly different pairs rightly, but its differences are about as far off as the measured ones are large. Against films' etch rates it's 27 kJ/mol (30%) off for Si, Ge and their compounds, and 44 (54%) too low for metals' oxides. It orders only 24 of 35 clear pairs of films rightly, and wrongly makes nitride faster than silica in dilute HF, and Ge slower than Si in H₂O₂."], "members": [{"member": "Si(SiH₃)₃–H", "note": "Direct.", "ωB97M-V": 106.3, "PBE0-D3(BJ)": 106.4, "r²SCAN-D4": 97.0, "LC-ωPBE-D3(BJ)": 109.7, "CCSD(T)": 124.8, "ωB97M-V in C-PCM": 117.1}, {"member": "Si(OSiH₃)(SiH₃)₂–H", "note": "Associative.", "ωB97M-V": 71.5, "PBE0-D3(BJ)": 67.4, "r²SCAN-D4": 57.1, "LC-ωPBE-D3(BJ)": 74.8, "CCSD(T)": 84.8, "ωB97M-V in C-PCM": 81.7}, {"member": "Si(OSiH₃)₂(SiH₃)–H", "note": "Associative.", "ωB97M-V": 77.3, "PBE0-D3(BJ)": 73.1, "r²SCAN-D4": 55.4, "LC-ωPBE-D3(BJ)": 83.3, "ωB97M-V in C-PCM": 85.1}, {"member": "Si(OSiH₃)₃–H", "note": "Associative.", "ωB97M-V": 83.3, "PBE0-D3(BJ)": 79.4, "r²SCAN-D4": 64.1, "LC-ωPBE-D3(BJ)": 85.3, "CCSD(T)": 95.3, "ωB97M-V in C-PCM": 91.8}], "agreement": {"margin": 4.0, "all methods": {"on_each_member's_sign": {"agree": 4, "disagree": 0}, "on_each_pair's_order": {"agree": 4, "disagree": 0, "too_close_to_tell": 2}}, "PBE0-D3(BJ) against ωB97M-V": {"on_each_member's_sign": {"agree": 4, "disagree": 0}, "on_each_pair's_order": {"agree": 6, "disagree": 0}, "mean_difference": -3.02, "mean_absolute_difference_as_percent_of_the_mean_size": 3.6, "mean_absolute_difference_in_changes_between_members_as_percent_of_their_mean_size": 11.9}, "r²SCAN-D4 against ωB97M-V": {"on_each_member's_sign": {"agree": 4, "disagree": 0}, "on_each_pair's_order": {"agree": 5, "disagree": 0, "too_close_to_tell": 1}, "mean_difference": -16.2, "mean_absolute_difference_as_percent_of_the_mean_size": 19.1, "mean_absolute_difference_in_changes_between_members_as_percent_of_their_mean_size": 38.6}, "LC-ωPBE-D3(BJ) against ωB97M-V": {"on_each_member's_sign": {"agree": 4, "disagree": 0}, "on_each_pair's_order": {"agree": 5, "disagree": 0, "too_close_to_tell": 1}, "mean_difference": 3.68, "mean_absolute_difference_as_percent_of_the_mean_size": 4.3, "mean_absolute_difference_in_changes_between_members_as_percent_of_their_mean_size": 11.0}, "ωB97M-V in C-PCM against ωB97M-V": {"on_each_member's_sign": {"agree": 4, "disagree": 0}, "on_each_pair's_order": {"agree": 5, "disagree": 0, "too_close_to_tell": 1}, "mean_difference": 9.32, "mean_absolute_difference_as_percent_of_the_mean_size": 11.0, "mean_absolute_difference_in_changes_between_members_as_percent_of_their_mean_size": 9.7}, "CCSD(T) against ωB97M-V": {"on_each_member's_sign": {"agree": 3, "disagree": 0}, "on_each_pair's_order": {"agree": 3, "disagree": 0}, "mean_difference": 14.6, "mean_absolute_difference_as_percent_of_the_mean_size": 16.8, "mean_absolute_difference_in_changes_between_members_as_percent_of_their_mean_size": 18.7}}}, {"quantity": "the path's highest free energy above the separate reactants at 25 °C, in kJ/mol", "methods_and_checks": ["Each cluster is a free molecule, whose name gives the bond that breaks after a dash, or as atoms 1 and 2 of its SMILES, and one step's rate isn't a film's etch rate. The functionals' values are def2-TZVPD single points by PySCF 2.15.1, in SMD water unless another continuum is named, on B3LYP-D4's structures, which a learned potential proposed, and with B3LYP-D4's vibrations. Any CCSD(T) is Psi4 1.11's DLPNO, with MP2's correction to the basis limit and ωB97M-V's solvation. The separate reactants are the cluster alone, and the etchant with its waters, each at 1 mol/L but for water, which is pure. Every method's barrier is along the path whose top is the lowest found by ωB97M-V, though it may start from a minimum beside that path, and every method's highest free energy is on that same path, which needn't be the lowest by the other methods. These calculations missed their check against measurements. ωB97M-V's barriers are 13 kJ/mol (17%) off on average for molecules in water, and order 49 of 53 clearly different pairs rightly, but its differences are about as far off as the measured ones are large. Against films' etch rates it's 27 kJ/mol (30%) off for Si, Ge and their compounds, and 44 (54%) too low for metals' oxides. It orders only 24 of 35 clear pairs of films rightly, and wrongly makes nitride faster than silica in dilute HF, and Ge slower than Si in H₂O₂."], "members": [{"member": "Si(SiH₃)₃–H", "ωB97M-V": 106.3, "PBE0-D3(BJ)": 106.4, "r²SCAN-D4": 97.0, "LC-ωPBE-D3(BJ)": 109.7, "CCSD(T)": 124.8, "ωB97M-V in C-PCM": 117.1}, {"member": "Si(OSiH₃)(SiH₃)₂–H", "ωB97M-V": 71.5, "PBE0-D3(BJ)": 67.4, "r²SCAN-D4": 57.1, "LC-ωPBE-D3(BJ)": 74.8, "CCSD(T)": 84.8, "ωB97M-V in C-PCM": 81.7}, {"member": "Si(OSiH₃)₂(SiH₃)–H", "ωB97M-V": 77.3, "PBE0-D3(BJ)": 73.1, "r²SCAN-D4": 55.4, "LC-ωPBE-D3(BJ)": 83.3, "ωB97M-V in C-PCM": 85.1}, {"member": "Si(OSiH₃)₃–H", "ωB97M-V": 83.3, "PBE0-D3(BJ)": 79.4, "r²SCAN-D4": 64.1, "LC-ωPBE-D3(BJ)": 85.3, "CCSD(T)": 95.3, "ωB97M-V in C-PCM": 91.8}], "agreement": {"margin": 4.0, "all methods": {"on_each_member's_sign": {"agree": 4, "disagree": 0}, "on_each_pair's_order": {"agree": 4, "disagree": 0, "too_close_to_tell": 2}}, "PBE0-D3(BJ) against ωB97M-V": {"on_each_member's_sign": {"agree": 4, "disagree": 0}, "on_each_pair's_order": {"agree": 6, "disagree": 0}, "mean_difference": -3.02, "mean_absolute_difference_as_percent_of_the_mean_size": 3.6, "mean_absolute_difference_in_changes_between_members_as_percent_of_their_mean_size": 11.9}, "r²SCAN-D4 against ωB97M-V": {"on_each_member's_sign": {"agree": 4, "disagree": 0}, "on_each_pair's_order": {"agree": 5, "disagree": 0, "too_close_to_tell": 1}, "mean_difference": -16.2, "mean_absolute_difference_as_percent_of_the_mean_size": 19.1, "mean_absolute_difference_in_changes_between_members_as_percent_of_their_mean_size": 38.6}, "LC-ωPBE-D3(BJ) against ωB97M-V": {"on_each_member's_sign": {"agree": 4, "disagree": 0}, "on_each_pair's_order": {"agree": 5, "disagree": 0, "too_close_to_tell": 1}, "mean_difference": 3.68, "mean_absolute_difference_as_percent_of_the_mean_size": 4.3, "mean_absolute_difference_in_changes_between_members_as_percent_of_their_mean_size": 11.0}, "ωB97M-V in C-PCM against ωB97M-V": {"on_each_member's_sign": {"agree": 4, "disagree": 0}, "on_each_pair's_order": {"agree": 5, "disagree": 0, "too_close_to_tell": 1}, "mean_difference": 9.32, "mean_absolute_difference_as_percent_of_the_mean_size": 11.0, "mean_absolute_difference_in_changes_between_members_as_percent_of_their_mean_size": 9.7}, "CCSD(T) against ωB97M-V": {"on_each_member's_sign": {"agree": 3, "disagree": 0}, "on_each_pair's_order": {"agree": 3, "disagree": 0}, "mean_difference": 14.6, "mean_absolute_difference_as_percent_of_the_mean_size": 16.8, "mean_absolute_difference_in_changes_between_members_as_percent_of_their_mean_size": 18.7}}}, {"quantity": "the free energy of the whole reaction with the neutral reagent, between separate molecules with no explicit water at 25 °C, in kJ/mol", "methods_and_checks": ["Each cluster is a free molecule, whose name gives the bond that breaks after a dash, or as atoms 1 and 2 of its SMILES, and one step's rate isn't a film's etch rate. The functionals' values are def2-TZVPD single points by PySCF 2.15.1, in SMD water unless another continuum is named, on B3LYP-D4's structures, which a learned potential proposed, and with B3LYP-D4's vibrations. Any CCSD(T) is Psi4 1.11's DLPNO, with MP2's correction to the basis limit and ωB97M-V's solvation. The separate reactants are the cluster alone, and the etchant with its waters, each at 1 mol/L but for water, which is pure.", "Against eight measured equilibria, ωB97M-V's net reactions are 28 kJ/mol (109%) too favourable for the four in which HF replaces a borate's OH, and 6 (47%) off on average for the rest.", "Against the NBS tables (Wagman et al., J. Phys. Chem. Ref. Data 11, Suppl. 2, 1982), ωB97M-V in SMD hydrates a lone HF 14 kJ/mol (43%) too weakly, and a water 4 kJ/mol (16%) too strongly, which by itself makes the side with HF too high."], "members": [{"member": "Si(SiH₃)₃–H", "ωB97M-V": -65.8, "PBE0-D3(BJ)": -56.1, "r²SCAN-D4": -70.6, "LC-ωPBE-D3(BJ)": -60.0, "CCSD(T)": -62.2, "ωB97M-V in C-PCM": -70.2}, {"member": "Si(OSiH₃)(SiH₃)₂–H", "ωB97M-V": -105.6, "PBE0-D3(BJ)": -94.9, "r²SCAN-D4": -110.8, "LC-ωPBE-D3(BJ)": -99.3, "CCSD(T)": -103.2, "ωB97M-V in C-PCM": -110.2}, {"member": "Si(OSiH₃)₂(SiH₃)–H", "ωB97M-V": -127.2, "PBE0-D3(BJ)": -116.8, "r²SCAN-D4": -133.7, "LC-ωPBE-D3(BJ)": -121.0, "CCSD(T)": -125.7, "ωB97M-V in C-PCM": -131.8}, {"member": "Si(OSiH₃)₃–H", "ωB97M-V": -117.5, "PBE0-D3(BJ)": -108.8, "r²SCAN-D4": -126.5, "LC-ωPBE-D3(BJ)": -111.9, "CCSD(T)": -118.0, "ωB97M-V in C-PCM": -123.5}], "agreement": {"margin": 4.0, "all methods": {"on_each_member's_sign": {"agree": 4, "disagree": 0}, "on_each_pair's_order": {"agree": 6, "disagree": 0}}, "PBE0-D3(BJ) against ωB97M-V": {"on_each_member's_sign": {"agree": 4, "disagree": 0}, "on_each_pair's_order": {"agree": 6, "disagree": 0}, "mean_difference": 9.87, "mean_absolute_difference_as_percent_of_the_mean_size": 9.5, "mean_absolute_difference_in_changes_between_members_as_percent_of_their_mean_size": 3.4}, "r²SCAN-D4 against ωB97M-V": {"on_each_member's_sign": {"agree": 4, "disagree": 0}, "on_each_pair's_order": {"agree": 6, "disagree": 0}, "mean_difference": -6.37, "mean_absolute_difference_as_percent_of_the_mean_size": 6.1, "mean_absolute_difference_in_changes_between_members_as_percent_of_their_mean_size": 7.1}, "LC-ωPBE-D3(BJ) against ωB97M-V": {"on_each_member's_sign": {"agree": 4, "disagree": 0}, "on_each_pair's_order": {"agree": 6, "disagree": 0}, "mean_difference": 5.97, "mean_absolute_difference_as_percent_of_the_mean_size": 5.7, "mean_absolute_difference_in_changes_between_members_as_percent_of_their_mean_size": 1.3}, "CCSD(T) against ωB97M-V": {"on_each_member's_sign": {"agree": 4, "disagree": 0}, "on_each_pair's_order": {"agree": 6, "disagree": 0}, "mean_difference": 1.75, "mean_absolute_difference_as_percent_of_the_mean_size": 1.9, "mean_absolute_difference_in_changes_between_members_as_percent_of_their_mean_size": 6.7}, "ωB97M-V in C-PCM against ωB97M-V": {"on_each_member's_sign": {"agree": 4, "disagree": 0}, "on_each_pair's_order": {"agree": 6, "disagree": 0}, "mean_difference": -4.9, "mean_absolute_difference_as_percent_of_the_mean_size": 4.7, "mean_absolute_difference_in_changes_between_members_as_percent_of_their_mean_size": 2.4}}}]}